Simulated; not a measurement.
{"formula": "Ba3Np2O4N3", "space_group": "P-1", "property": "magnetic ground state among collinear orders", "method": {"name": "r²SCAN", "program": "dft", "known_error": "On compounds of Ce, Yb and the actinides in our tests, it told rightly whether a magnet has a net moment or is an antiferromagnet in 29 of 41, and gave moments to 30 of 43 that have no magnetic order."}, "notes": ["The moments are spins alone, and a site's is that within a sphere whose radius is about 0.4 of its atom's shortest bond.", "A label such as Np1 counts that element's sites, in the structure's order.", "A partly filled 5f shell has several states in r²SCAN, and a calculation can end in one that is up to 0.1 eV per atom above the lowest, with another gap and another ranking of the magnetic orders. An order of the 5f electrons can distort a crystal far more here than it really does: in our tests it strained a cubic one by 3.5%.", "The moments on neptunium are the spins alone, without the orbital moment, which opposes the spin and is usually as large or larger. The real moments on neptunium, and their order, may be quite different, or they may vanish.", "r²SCAN puts the filled 5f levels of neptunium too high and the empty ones too low, so the real gap may be much wider than r²SCAN's. Spin–orbit coupling, which is left out, splits the 5f bands of neptunium, and may change the band gap markedly."], "caution": "Some of these results are doubtful; see the notes after them.", "structure": {"cell": {"a": 6.189, "b": 6.199, "c": 11.38, "alpha": 74.33, "beta": 89.76, "gamma": 88}, "sites": [["Ba", "2i", 0.2365, 0.4447, 0.1279], ["Ba", "2i", 0.2446, 0.076, 0.8702], ["Ba", "2i", 0.245, 0.2555, 0.4996], ["Np", "2i", 0.2517, 0.6501, 0.6968], ["Np", "2i", 0.2518, 0.8505, 0.3067], ["O", "2i", 0.001, 0.4077, 0.6763], ["O", "2i", 0.2196, 0.5007, 0.8952], ["O", "2i", 0.2294, 0.9122, 0.1193], ["O", "2i", 0.4995, 0.886, 0.7253], ["N", "2i", 0.0255, 0.8721, 0.7015], ["N", "2i", 0.272, 0.788, 0.4856], ["N", "2i", 0.4749, 0.4253, 0.6933]], "relaxed_in": "r²SCAN", "starting_structure": "a calculated one from the Alexandria database"}, "values": {"magnetic_order": "antiferromagnetic", "kind_of_order_is_decided_in_this_method": true, "net_moment_μB_per_formula_unit": 0.0, "site_moments_μB": {"Np1": [0.99, -0.99], "Np2": [1.7, -1.7], "O2": [0.03, -0.03], "O3": [0.07, -0.07], "O4": [0.03, -0.03], "O1": [0.03, -0.03], "N2": [0.08, -0.08], "N3": [0.06, -0.06], "N1": [0.06, -0.06]}, "list_of_orders": [{"order": "spins opposed in all of the Np1–Np2 pairs at 4.28 Å, none at 4.30 Å, none at 4.43 Å and none of the Np1–Np1 pairs at 7.30 Å", "energy_meV_per_magnetic_atom": -12.1}, {"order": "the ground state's order (spins opposed in all of the Np1–Np2 pairs at 4.28 Å, none at 4.30 Å, none at 4.43 Å and all of the Np1–Np1 pairs at 7.30 Å)", "energy_meV_per_magnetic_atom": -12.1}, {"order": "spins opposed in all of the Np1–Np2 pairs at 4.28 Å, half at 4.30 Å, all at 4.43 Å and all of the Np1–Np1 pairs at 7.30 Å", "energy_meV_per_magnetic_atom": -10.9}, {"order": "spins opposed in all of the Np1–Np2 pairs at 4.28 Å, all at 4.30 Å, all at 4.43 Å and all of the Np1–Np1 pairs at 7.30 Å", "energy_meV_per_magnetic_atom": -8.8}, {"order": "parallel spins", "energy_meV_per_magnetic_atom": 0}]}, "ground_state": {"method": "r²SCAN", "program": "dft", "energy_above_hull_meV_per_atom": null}, "notes_on_the_results": {"notes": ["By their coarse meshes of k-points, the list's energies can be several meV off.", "The crystal's relaxation began in space group Immm with 12 atoms in the primitive cell, and didn't keep that symmetry.", "Spins are opposed in all of the Np1–Np2 pairs at 4.28 Å and in none at 4.30 Å. The spins form alternating (001) layers, 4.3 to 6.7 Å apart. The pairs that O or N bridges at over 140° are Np–N–Np at 4.28 Å (168°), all opposed; Np–N–Np at 4.30 Å (176 to 179°), all parallel; and Np–O–Np at 4.43 Å (163°) and 4.48 Å (169°), all parallel.", "This is the lowest state found from 35 collinear starts. The list's distances and energies, per Np, are from rougher runs with fewer k-points, on the structure relaxed from parallel spins. With the full k-points, and relaxed only where that promised a gain, this state lies 12.1 meV per Np below parallel spins. Relaxing this order promised next to no gain, so its structure is the one to which the parallel start relaxed. The list leaves out further states, from −10.8 up.", "The f electrons can settle in several states here, and a plain start needn't reach the lowest. So after a first relaxation and search of the magnetic orders, the DFT code searched for it, on coarse settings and with no symmetry imposed. The r²SCAN structure and order were then found again, starting from that search's orbitals. A lower state may still exist, as in a larger cell. The starts and orders that this record tells of are the second search's. Each search of the orbitals was also tried with a negligible U, of 10⁻⁶ eV, which can change where it ends. The crystal isn't compared with competing phases, since their orbitals weren't searched in that way. The ground state wasn't run with spin–orbit coupling, since such a run can't be started from chosen orbitals here."]}}